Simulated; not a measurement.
{"formula": "VAu3Al", "space_group": "P-1", "property": "orbital make-up of the electronic states", "method": {"name": "r²SCAN, with Löwdin's projections of the states", "program": "our DFT code", "known_error": "In our tests on 61 crystals, our DFT code and VASP agreed within 0.05 eV on a centre and 1 point on a share nine times in ten, but another choice of orbitals often changes a share by 10 to 60% of itself, and typically moves a centre by 0.1 eV, or by 0.3 for an early metal's d and 0.7 for a metal's p."}, "notes": ["Our DFT code projects the states on free atoms' orbitals, made orthogonal by Löwdin's method, and our own script averages over energy, so counts and shares are approximate.", "A shell's centre is the mean energy of the middle 80% of its filled states, over all its element's atoms, and its marks are the means around their 10% and 90% points. Its count includes its share of the bonds, so a formally empty shell has one too.", "Energies are from the Fermi level, and states are counted down to −12 eV, or −17 for V 3d and Al 3p. A shell may have gaps between its marks, so its centre is a mean and needn't be a level. Weight in a distant band can pull a mark far out, and the centre too.", "Densities of states are of both spins, and are converged to about 5%, except beside narrow peaks and in dips. Those at the Fermi level are averaged over about 0.1 eV, so beside a steep edge they take in its tail.", "The rest of the states lies in shells that aren't named, such as most elements' outer s, or in no orbital, as between the atoms. Most metals' empty p shells aren't projected on, so their neighbours' counts and shares take in part of that weight.", "These states are calculated without spin–orbit coupling, which would split Au 5d.", "The remaining notes are on the crystal's structure and ground state.", "The crystal's structure is within 0.1 Å of space group C2/m.", "r²SCAN can give a metal moments that are too large, or that the real one lacks, and can choose the wrong order."], "caution": "The crystal's structure or ground state is in some doubt; see the notes after the results.", "values": {"filled_shells": {"V 3d": {"electrons_per_atom": 3.9, "centre_eV": -1.33, "lower_mark_eV": -4.8, "upper_mark_eV": -0.3}, "Au 5d": {"electrons_per_atom": 9.6, "centre_eV": -5.3, "lower_mark_eV": -6.9, "upper_mark_eV": -3.5}, "Al 3p": {"electrons_per_atom": 2.5, "centre_eV": -4.83, "lower_mark_eV": -8.5, "upper_mark_eV": -0.9}}, "states_at_the_fermi_level_per_eV_per_atom": 0.38, "mean_states_per_eV_per_atom_in_ranges_from_the_fermi_level": {"−1.5 to 0 eV": 0.62, "−0.3 to 0 eV": 0.41, "0 to 0.3 eV": 0.36, "0 to 1.5 eV": 0.39}, "shares_at_the_fermi_level_percent": {"V 3d": 51, "Au 5d": 12, "Al 3p": 12, "the rest": 24}, "states_at_the_fermi_level_per_eV_per_atom_of_its_element": {"V 3d": 0.98, "Au 5d": 0.08, "Al 3p": 0.23}}, "structure": {"cell": {"a": 3.154, "b": 7.067, "c": 7.672, "alpha": 103.25, "beta": 101.85, "gamma": 90.09}, "sites": [["V", "2i", 0.0909, 0.045, 0.1788], ["Au", "2i", 0.305, 0.148, 0.6134], ["Au", "2i", 0.3065, 0.6584, 0.6123], ["Au", "2i", 0.4972, 0.7143, 0.9993], ["Al", "2i", 0.1124, 0.5569, 0.2245]], "relaxed_in": "r²SCAN", "starting_structure": "a calculated one from the Alexandria database"}, "ground_state": {"method": "r²SCAN", "program": "our DFT code", "energy_above_hull_meV_per_atom": 16, "magnetic_order": "antiferromagnetic"}, "notes_on_the_results": {"notes": ["Within 1.5 eV of the Fermi level the density of states, per eV and atom and averaged over about 0.1 eV, is highest (0.95) at −0.70 eV. It stays above half of that from −1.48 to −0.43 eV. Within 1.5 eV of the Fermi level it is lowest (0.33) at +0.40 eV.", "The remaining notes are on the crystal's structure and ground state.", "The crystal's relaxation began in space group P2_1/m with 10 atoms in the primitive cell, and didn't keep that symmetry.", "Against the structure on which the magnetic orders were first compared, the lowest one's relaxation strains the crystal by up to 12.1% and shifts atoms by up to 0.81 Å."]}, "run_times": {"this_property": ["Our DFT code, r²SCAN single point with density of states (20 atoms, 150 k-points, 1,080-point k-mesh for the density of states, spin-polarised): 4.8 min on 16 vCPUs (AMD EPYC)."]}}